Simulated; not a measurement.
{"formula": "CeO2", "space_group": "Fm-3m", "property": "the gap's shift by zero-point motion and by warming, and its slope", "method": {"name": "the gap with temperature, starting from the crystal as relaxed in r²SCAN", "program": "VASP 6.6.1; our DFT code; the learned potential PET-OMat", "settings": {"functional": "r2SCAN"}, "run_in": "r²SCAN", "by_quantity": ["band gap: r²SCAN's gap plus its shift to 300 K, by r²SCAN's harmonic phonons, and in part a learned potential's expansion of a structure that it relaxed and DFT didn't", "slope of the gap with temperature, zero-point shift of the gap: r²SCAN's harmonic phonons, and in part a learned potential's expansion of a structure that it relaxed and DFT didn't"], "in_general": "Second-order perturbation theory (Allen, Heine and Cardona, non-adiabatic) shifts the ground state's band edges by PBEsol's or r²SCAN's harmonic phonons, corrected for long polar waves. Thermal expansion comes from a learned potential, which relaxes the crystal itself, and its effect from the ground state's method. Anharmonicity, spin–orbit coupling and excitons are omitted. PBE's zero-point shifts mostly lie within 25% of measured ones (Miglio and others, 2020), and slopes are usually too gentle. A run that names no functional takes r²SCAN where the tool allows that for the crystal, and otherwise PBEsol. In our tests on 15 crystals, r²SCAN's zero-point shifts were 40% over measured ones at the median. PBEsol's shifts are ABINIT's or Quantum ESPRESSO 7.5's, with our own pseudopotentials. r²SCAN's are VASP's, from displaced supercells. Our scripts join the sums and work out α, the expansion, supercells' force constants and, outside ABINIT, the longest waves.", "caveats": ["r²SCAN puts the empty f bands of Ce too low, so its conduction edge may have more f character than the real one, and shift differently."]}, "caution": "Some of these results are doubtful; see the notes after them.", "structure": {"cell": {"a": 5.438}, "sites": [["Ce", "4a", 0, 0, 0], ["O", "8c", 0.25, 0.25, 0.25]], "relaxed_in": "r²SCAN", "starting_structure": "a measured one from the Crystallography Open Database"}, "values": {"zero-point_shift_of_the_gap_with_r²SCAN's_phonons_in_meV": -379, "shift_of_the_gap_at_300_K_from_the_static_crystal's_with_r²SCAN's_phonons_in_meV": -447, "change_of_the_gap_with_temperature_near_300_K_with_r²SCAN's_phonons_in_meV/K": -0.483, "change_of_the_gap_with_temperature_near_300_K_at_a_fixed_lattice_with_r²SCAN's_phonons_in_meV/K": -0.363, "zero-point_shift_of_the_gap_at_a_fixed_lattice_with_r²SCAN's_phonons_in_meV": -354, "shift_of_the_gap_at_300_K_at_a_fixed_lattice_with_r²SCAN's_phonons_in_meV": -400, "band_gap_at_300_K_with_r²SCAN's_phonons_in_eV": 1.75, "Fröhlich_coupling_α_of_the_more_strongly_coupled_carrier_with_r²SCAN's_phonons": 3.6}, "notes_on_the_results": {"notes": ["The gap with temperature, by the non-adiabatic theory of Allen, Heine and Cardona in VASP, with r²SCAN's electrons and harmonic phonons in the ground state's own cell. Between the ground state's band edges this calculation has a gap of 2.16 eV.", "At a fixed lattice, zero-point motion moves the valence edge (at a point near k = (0.53, 0.53, 0)) by +143 meV and the conduction edge (at L) by −211, and so the gap by −354. At 300 K these are +170, −230 and −400 meV.", "For comparison, the long-range field of polar phonons alone would bind a hole by 126 meV (α = 1.9, with ⟨√m⟩² = 1.5 electron masses), and an electron by 245 meV (α = 3.6, with ⟨√m⟩² = 5.6 electron masses). That is Fröhlich's αħω, with ε∞ = 6.9, ε₀ = 27.9 and a mean polar phonon of 67 meV. The Born charges and ε∞ are by perturbation theory in our DFT code, with r²SCAN.", "The phonons' mean energy is 37 meV. The atoms' root mean square displacements along one axis at 0 and 300 K are, in pm: O 5.7 and 7.9; Ce 3.0 and 5.8.", "The thermal expansion is by the quasi-harmonic approximation to first order, in the learned potential PET-OMat, on a structure that the potential relaxed and DFT didn't. Put on the ground state's own cell, it changes the volume by +0.73% at 0 K and +1.42% at 300 K. In r²SCAN that moves the gap by −25 and −47 meV, with a slope of −0.120 meV/K near 300 K. Such potentials' expansions are typically 10 to 20% off measurement. No other learned potential that this tool uses knows all its elements, to check that by.", "In all, the gap lies −379 meV from the static crystal's at 0 K, and −447 meV at 300 K. Near 300 K it changes by −0.483 meV/K: −0.363 by vibrations and −0.120 by expansion. With r²SCAN's static gap of 2.20 eV, that leaves 1.75 eV at 300 K.", "The phonons were calculated in one supercell, of 81 atoms and with one wave vector for its electrons, and interpolated to a mesh of 32×32×32, with a correction for longer polar waves. Halving that mesh moves the shifts at 0 and 300 K by 3 and 1 meV, and the slope by 0.02 meV/K. The sum's broadening, of 20 meV, makes the polar phonons' part of the slope a tenth or two too steep. r²SCAN puts the empty f bands of Ce too low, so its conduction edge may have more f character than the real one, and shift differently."], "on_the_method": {"caveats": ["Its expansion is a learned potential's. Such potentials' expansions are typically 10 to 20% off measurement."]}}, "run_times": {"this_calculation": ["Our DFT code, r²SCAN single point, 5 runs (3 atoms): from 4 s (7×7×7 k-mesh) to 9 s (1,024 k-points) on 4 vCPUs (Intel Xeon), summing to 37 s.", "Our DFT code, r²SCAN DFPT permittivity and Born charges with their ground state (3 atoms, 7×7×7 k-mesh, 8×8×8 k-mesh for the field's response in a reduced basis): 68 s on 4 vCPUs (Intel Xeon).", "The learned potential PET-OMat, relaxation, and quasi-harmonic phonons in supercells (3-atom unit cell): 28 s on 4 vCPUs (AMD EPYC).", "Our DFT code, r²SCAN single point with band energies, 8 runs (3 atoms, 6×6×6 k-mesh): from 1 s (bands at 34 k-points) to 2 s (bands at 30 k-points) on 4 vCPUs (Intel Xeon), summing to 14 s."]}}